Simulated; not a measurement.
{"formula": "Sc3CrO6", "space_group": "R-3", "property": "the optical frequencies, with the atoms that move in each", "method": {"name": "lattice dynamics at Γ, starting from the crystal as relaxed in vdW-DF2", "program": "VASP 6.6.1", "run_in": "vdW-DF2", "as_run": ["VASP calculated the vibrations at Γ from displacements in vdW-DF2, for the relaxed crystal, in its magnetic order."], "in_general": "The harmonic frequencies at the zone centre of the primitive cell are calculated in the ground state's own method and magnetic order, for a metal or an insulator. They leave out the longitudinal shift, anharmonicity and the rest of the zone, so they can't show that a crystal is stable. Against 15 or more crystals' measurements, r²SCAN's and HSE06's highest frequency was typically 2 or 3% off, more if soft. Our DFT code gives the force constants, or VASP the forces on displaced atoms, from which our own scripts take them. The scripts impose the crystal's symmetry and the acoustic sum rule, and find the modes."}, "notes": ["VASP calculated the vibrations at Γ from displacements in vdW-DF2, for the relaxed crystal, in its magnetic order."], "values": {"lowest_optical_vibration_at_Γ_in_cm⁻¹": 159, "highest_vibration_at_Γ_without_the_longitudinal_shift_in_cm⁻¹": 647}, "structure": {"cell": {"a": 8.948, "c": 10.419}, "sites": [["Sc", "18f", 0.0422, 0.2665, 0.2054], ["Cr", "3a", 0, 0, 0], ["Cr", "3b", 0, 0, 0.5], ["O", "18f", 0.0246, 0.209, 0.4006], ["O", "18f", 0.0271, 0.1865, 0.8779]], "relaxed_in": "vdW-DF2", "starting_structure": "a calculated one from the Alexandria database"}, "notes_on_the_results": {"notes": ["Optical vibrations at Γ in cm⁻¹, each with the element that has the largest share of its kinetic energy: 159 (×2, 59% Sc), 167 (55% Sc), 202 (93% Sc), 206 (×2, 42% Sc), 222 (×2, 91% Sc), 225 (64% Sc), 239 (94% Sc), 256 (×2, 54% O), 265 (62% Cr), 286 (×2, 50% O), 294 (66% O), 297 (×2, 64% O), 303 (×2, 43% Sc), 318 (55% O), 325 (73% O), 337 (×2, 56% O), 343 (×2, 66% O), 350 (87% O), 366 (×2, 65% Sc), 369 (×2, 57% O), 369 (71% O), 372 (89% O), 389 (×2, 82% O), 390 (61% O), 401 (×2, 63% O), 410 (87% O), 419 (96% O), 431 (×2, 77% O), 434 (61% O), 478 (×2, 95% O), 493 (×2, 92% O), 497 (76% O), 530 (×2, 99% O), 557 (97% O), 593 (×2, 91% O), 595 (×2, 97% O), 618 (96% O), 647 (98% O). In a polar crystal these are the transverse frequencies.", "Each element's frequency in cm⁻¹, if one of its atoms moved in every primitive cell, all in step, with the other atoms held, as a root mean square over sites and directions: Sc 287, Cr 311 and O 432. The root mean square of all the frequencies at Γ, with the three acoustic ones as zero, is 383 cm⁻¹."]}, "run_times": {"this_calculation": ["VASP, vdW-DF2 forces in one displaced cell for Γ phonons, 20 runs (20 atoms, 81 k-points, spin-polarised): 7.0 to 12 min each on 16 vCPUs, summing to 3.3 h."]}}